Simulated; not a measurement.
{"step": "CH3CH(CH3)NCHCNCH(CH3)CH3* → CH3CH(CH3)NCHC* + CH3CH(CH3)N*", "face": "CoSi₂(111)", "about": "Part of a network of reactions for the thermal atomic layer deposition of CoSi2 on itself. The slab was cut from the crystal at rev-vdW-DF2's lattice (a = 5.349 Å), and is 10.7 Å thick, with its lowest 50% of atoms held and Si outermost. In rev-vdW-DF2 it had the lowest surface energy of 18 endings of 9 low-index faces that aren't polar, each in its smallest cell, at chemical potentials midway between those of the film's equilibria with its two neighbouring solids. In rev-vdW-DF2's tests of this slab with Cl, CO and an adatom, a finer k-mesh than the energies' moved an energy of adsorption by up to 0.02 eV (1.6%), a wider cell (where the site was the same) by 0.01 eV (1.2%), and more held layers by 0.09 eV (7.5%), where the percentages are of those energies' mean size.", "method": "Plane-wave PAW DFT in our DFT code. rev-vdW-DF2 made the structures and vibrations, from starts that learned potentials proposed, and r²SCAN+rVV10, optB88-vdW and RPBE are single points on those structures. optB88-vdW is close kin to rev-vdW-DF2, so their agreement shows little, and RPBE has no dispersion, so it binds large fragments too weakly. A star marks what is adsorbed. Each fragment is alone in its cell on a clean face, where a film that grows is crowded and rough. Energies are electronic, with no zero-point energy unless they say so. The slab is Co48Si96, with its lowest 72 atoms held, in a cell of 1.49 nm² by 27.5 Å, with a dipole correction. Its k-mesh is 2×2 shifted for structures and 3×3 shifted for energies, which are extrapolated from a Gaussian smearing of 0.2 eV. Each energy had a search for lower electronic states. rev-vdW-DF2's also tested for a magnet, and the other methods have spin only where it found one. Wavenumbers are with the slab held still, so by the reduced mass the stretch of a bond to one of its atoms is too low, by up to about half where that atom is much the lighter. Reactants and products are each at their lowest found, and apart, from runs that aren't among those timed here. Atoms count as bonded within 1.22 times the sum of their covalent radii plus 0.1 Å, and hollows of different stacking aren't told apart.", "search": "The learned potential PET-MAD began 18 scans and 40 guesses with the bonds half made, and refined the lowest, which it also tried at 24 other places. Another learned potential climbed from 32 copies of the lowest tops. DFT tried 3 of the lowest paths, and a lower one may exist. Moves between sites and conformers are taken to be faster than the step. One calculator jumped between all these structures, which is the likely cause of any warning on its trajectory's energy.", "known_errors": ["Against 15 barriers of small molecules on Ru, Rh, Ir and NiAl, derived from measurements (three are those of functionals that match molecular beams, one of them RPBE), the mean absolute error was 0.41 eV (46% of the mean size) in rev-vdW-DF2, 0.50 (55%) in r²SCAN+rVV10, 0.35 (39%) in optB88-vdW and 0.16 (18%) in RPBE. On average rev-vdW-DF2 put the 7 from the gas 0.56 eV (77%) too low, the 5 splittings on the surface 0.29 eV (31%) too low and the 3 recombinations 0.28 eV (22%) too high. In rev-vdW-DF2, 29 differences between them of over 0.2 eV (0.87 on average) were 58% off, and 86% had the right sign. So rev-vdW-DF2 missed our pass mark (0.2 eV and 25%, with differences under 50% off and 85% right in sign). RPBE met it. Trends between faces are barely tested. No measured case had a halogen, a precursor or a large ligand, or was on Mo or a silicide.", "A random 162 steps were searched again on PET-MAD alone, about three times as hard and from another seed. In rev-vdW-DF2 its top was over 0.1 eV lower (about 14% of a typical barrier) in 24, and that much higher in 11. Only 10 of the lower ones were converged saddles that lead to the products, and those were at most 0.5 eV lower.", "As a test of the program alone, VASP made r²SCAN+rVV10 single points on the same structures for 1099 steps of smaller fragments without spin. Its barriers differed from our DFT code's by a mean 0.004 eV (0.6% of their mean size), and by at most 0.03."], "outcome": "The top is a saddle that was converged on DFT's forces, with a negative curvature along its mode. DFT relaxations from its two sides gave the structures before and after it. Those could stop at 0.05 eV/Å, so either may be a shelf and no true minimum.", "top_above_the_reactants_eV": {"rev-vdW-DF2": 1.16, "r²SCAN+rVV10": 1.31, "optB88-vdW": 1.13, "RPBE": 1.2, "range": "0.18 eV, 15% of their mean size (0.18 eV without RPBE)"}, "reaction_energy_eV": {"rev-vdW-DF2": 0.5, "r²SCAN+rVV10": 0.54, "optB88-vdW": 0.47, "RPBE": 0.42, "range": "0.12 eV, 25% of their mean size (0.07 eV without RPBE)", "signs": "agree"}, "rates": {"about": "By transition-state theory, at kT/h over the highest in free energy of the top and the two sides, with no tunnelling, diffusion or count of equivalent paths. Where two fragments meet, a constant is per site, and is to be multiplied by both coverages. The adsorbate's atoms vibrate harmonically on a rigid slab, with imaginary modes and those under 50 cm⁻¹ raised to that, which understates the entropy of what is loosely bound.", "°C": [200, 300, 400], "forward": {"rev-vdW-DF2_zero_point_change_to_the_top_eV": -0.08, "rev-vdW-DF2_prefactor_over_the_top_at_300_°C_per_s": "5.7e+12", "log10_rate_constant_per_s": {"rev-vdW-DF2": [1.2, 3.2, 4.7], "r²SCAN+rVV10": [-0.4, 1.9, 3.6], "optB88-vdW": [1.5, 3.5, 4.9], "RPBE": [0.7, 2.9, 4.4], "range": [1.9, 1.6, 1.3], "range_without_RPBE": [1.9, 1.6, 1.3]}}, "backward": {"rev-vdW-DF2_zero_point_change_to_the_top_eV": -0.01, "rev-vdW-DF2_prefactor_over_the_top_at_300_°C_per_s": "1.9e+12", "log10_rate_constant_per_s": {"rev-vdW-DF2": [5.4, 6.6, 7.5], "r²SCAN+rVV10": [4.2, 5.6, 6.6], "optB88-vdW": [5.4, 6.6, 7.4], "RPBE": [4.1, 5.6, 6.6], "range": [1.3, 1.0, 0.9], "range_without_RPBE": [1.2, 1.0, 0.9]}}}, "in_rev-vdW-DF2": {"apart": {"CH3CH(CH3)NCHCNCH(CH3)CH3*": "N to 1 Si (×2); C to 1 Co and 1 Si", "CH3CH(CH3)N*": "N to 1 Co and 1 Si", "CH3CH(CH3)NCHC*": "C to 1 Co and 1 Si; N to 1 Si"}, "along_the_path": {"before": {"eV_against_the_top_on_the_structures_mesh": -1.16, "parting_N11–C12_Å": 1.35, "bonded": "N to 1 Si (×2); C to 1 Co and 1 Si"}, "top": {"eV_against_the_top_on_the_structures_mesh": 0.0, "parting_N11–C12_Å": 2.16, "bonded": "N to 1 Co and 1 Si; C to 1 Co and 2 Si; N to 1 Si"}, "after": {"eV_against_the_top_on_the_structures_mesh": -0.6, "parting_N11–C12_Å": 3.38, "bonded": "N to 1 Co and 1 Si; C to 1 Co and 1 Si; N to 1 Si"}}, "at_the_top": {"bonds_to_the_slab_Å": {"N11–Si(s)": [1.73], "N11–Co(s)": [2.06], "C12–Si(s)": [1.9, 2.41], "C12–Co(s)": [1.91], "N15–Si(s)": [1.85]}, "own_bonds_Å": {"C1–C5": 1.53, "C5–C7": 1.53, "C5–N11": 1.46, "C12–C13": 1.42, "C13–N15": 1.33, "N15–C16": 1.48, "C16–C18": 1.53, "C16–C22": 1.53}, "bader_charge_e": -2.11, "bader_charges_e": {"C1": 0.02, "C5": 0.38, "C7": 0.02, "N11": -1.32, "C12": -0.81, "C13": 0.52, "N15": -1.36, "C16": 0.33, "C18": 0.02, "C22": 0.03}, "work_function_eV": {"clean": 5.15, "with_it": 4.08}, "d_band_centre_of_the_bonded_atoms_when_clean_eV": -1.25, "largest_move_of_a_slab_atom_Å": 0.32, "wavenumbers_cm-1": "262i 48 59 67 83 92 119 157 189 216 227 240 245 264 270 296 304 386 403 438 457 485 491 548 606 647 838 847 855 901 908 922 928 967 996 1087 1100 1104 1111 1154 1155 1174 1255 1287 1295 1297 1338 1349 1357 1362 1370 1417 1422 1422 1429 1434 1435 1446 1447 1452 2858 2915 2924 2932 2939 2943 2989 2996 3006 3007 3008 3013 3014 3018 3020", "structure_Å": "C1 0.00 0.00 2.91; H2 0.96 0.15 2.40; H3 -0.43 -0.96 2.58; H4 0.19 -0.07 3.99; C5 -0.97 1.15 2.64; H6 -0.53 2.05 3.11; C7 -2.34 0.89 3.28; H8 -2.79 -0.02 2.86; H9 -3.02 1.73 3.09; H10 -2.23 0.76 4.37; N11 -1.12 1.46 1.22; C12 -1.78 3.50 0.98; C13 -1.27 4.29 2.05; H14 -1.50 4.07 3.10; N15 -0.52 5.36 1.78; C16 -0.02 6.27 2.84; H17 0.52 7.05 2.29; C18 -1.18 6.92 3.60; H19 -1.86 7.43 2.90; H20 -0.78 7.67 4.30; H21 -1.75 6.18 4.18; C22 0.96 5.53 3.75; H23 1.76 5.07 3.16; H24 0.46 4.75 4.34; H25 1.42 6.24 4.45; Co(s) -1.40 0.21 -0.39; Si(s) -0.09 2.10 -0.01; Co(s) -1.23 3.85 -0.82; Si(s) -3.45 3.78 0.13; Si(s) -0.20 5.74 0.00"}}, "notes": ["Whatever has over nine atoms other than H is in a wider cell than the rest. Each energy is taken against its own cell's clean slab."], "run_times": ["a search for a fragment's poses with the learned potential PET-MAD (169 atoms): 2,313 s on 16 vCPUs (AMD EPYC).", "a search for a step's saddles with the learned potential PET-MAD (169 atoms): 1,077 s on 16 vCPUs (AMD EPYC).", "rev-vdW-DF2 search for a saddle and its ends in our DFT code, with the learned potential PET-MAD choosing the steps (169 atoms): 3,310 s on 16 vCPUs (AMD EPYC).", "rev-vdW-DF2 relaxation of a slab in our DFT code (144 atoms): 66 s on 16 vCPUs (AMD EPYC).", "rev-vdW-DF2 single point on a slab in our DFT code, with a search for lower electronic states, 3 runs (144 to 169 atoms): 46 to 663 s each on 16 vCPUs (AMD EPYC).", "r²SCAN+rVV10 single point on a slab in our DFT code, with a search for lower electronic states, 2 runs (144 to 169 atoms): 345 to 678 s each on 16 vCPUs (AMD EPYC, Intel Xeon).", "optB88-vdW single point on a slab in our DFT code, with a search for lower electronic states, 2 runs (144 to 169 atoms): 118 to 235 s each on 16 vCPUs (AMD EPYC, Intel Xeon).", "RPBE single point on a slab in our DFT code, with a search for lower electronic states, 2 runs (144 to 169 atoms): 65 to 107 s each on 16 vCPUs (AMD EPYC).", "searches for saddles and their ends with a learned potential, and not DFT (169 atoms): 28 s on one shared H100.", "rev-vdW-DF2 force constants of an adsorbate by finite differences in our DFT code, 5 runs (169 atoms): 851 to 1,970 s each on 16 vCPUs (AMD EPYC, Intel Xeon)."]}